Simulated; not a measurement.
{"formula": "C23H28NO3P", "space_group": "P1", "property": "effective masses", "method": {"name": "r²SCAN+rVV10 without spin–orbit coupling or phonons, as the bare bands' conductivity masses, averaged over each edge's carriers at 300 K", "program": "The DFT code and BoltzTraP2 26.3.1"}, "notes": ["A carrier's mass is the harmonic mean over directions.", "The distance to the next band is the least at one k-point, among the states within 0.1 eV of the edge.", "A density-of-states mass gives the effective density of states at 300 K, and can lie under the conductivity mass where a band isn't parabolic.", "Values are capped at 50 mₑ. A heavier mass is only rough, and the interpolation's noise can make it far too light.", "Coordinates of k are in the reciprocal axes of the conventional cell.", "The remaining notes are on the crystal's structure and ground state.", "In a crystal of molecules, the gap in r²SCAN+rVV10 was typically 35 to 45% narrower than by G₀W₀ in our tests."], "values": {"electron_mass_mₑ": 9.3, "electron_masses_by_direction_mₑ": {"at 2° from a": 3.5, "at 10° from [011]": 34, "at 4° from [01−1]": "over 50"}, "electron_density_of_states_mass_mₑ": 7.4, "effective_density_of_conduction_states_at_300_K_per_cm3": 5.1e+20, "conduction_bottom_at": "zone-boundary point k = (0.5, −0.5, 0)", "distance_to_the_next_conduction_band_eV": 0.35, "hole_mass_mₑ": 13, "hole_masses_by_direction_mₑ": {"at 2° from [011]": 7.3, "at 2° from the normal to the bc plane": 12, "along [01−1]": "over 50"}, "hole_density_of_states_mass_mₑ": 9.7, "effective_density_of_valence_states_at_300_K_per_cm3": 7.6e+20, "valence_top_at": "zone-boundary point k = (0, 0.5, −0.5)", "distance_to_the_next_valence_band_eV": 0.73}, "structure": {"cell": {"a": 5.722, "b": 9.587, "c": 9.875, "alpha": 109.5, "beta": 93.95, "gamma": 97.87}, "sites": [["C", "1a", 0, 0, 0], ["C", "1a", 0.003, 0.9202, 0.1078], ["C", "1a", 0.1365, 0.0707, 0.6631], ["C", "1a", 0.1702, 0.7555, 0.2118], ["C", "1a", 0.1764, 0.833, 0.1154], ["C", "1a", 0.2465, 0.3054, 0.6183], ["C", "1a", 0.3497, 0.186, 0.6622], ["C", "1a", 0.3542, 0.1821, 0.1035], ["C", "1a", 0.4165, 0.5231, 0.392], ["C", "1a", 0.4505, 0.2835, 0.2114], ["C", "1a", 0.4847, 0.2536, 0.8166], ["C", "1a", 0.5072, 0.1102, 0.5503], ["C", "1a", 0.5027, 0.6423, 0.5188], ["C", "1a", 0.5485, 0.4078, 0.337], ["C", "1a", 0.5994, 0.5351, 0.9035], ["C", "1a", 0.6903, 0.3854, 0.8485], ["C", "1a", 0.7236, 0.6497, 0.5918], ["C", "1a", 0.772, 0.4171, 0.4107], ["C", "1a", 0.8166, 0.8491, 0.2926], ["C", "1a", 0.8245, 0.929, 0.1981], ["C", "1a", 0.8583, 0.5376, 0.5369], ["C", "1a", 0.8859, 0.3858, 0.9624], ["C", "1a", 0.9896, 0.7622, 0.3], ["H", "1a", 0.0127, 0.1239, 0.7353], ["H", "1a", 0.0431, 0.0147, 0.5541], ["H", "1a", 0.1346, 0.2519, 0.5143], ["H", "1a", 0.1385, 0.3648, 0.6982], ["H", "1a", 0.2436, 0.5152, 0.3351], ["H", "1a", 0.3065, 0.6886, 0.217], ["H", "1a", 0.3157, 0.8251, 0.0453], ["H", "1a", 0.387, 0.3871, 0.6051], ["H", "1a", 0.3575, 0.29, 0.8939], ["H", "1a", 0.405, 0.065, 0.4426], ["H", "1a", 0.3971, 0.729, 0.5622], ["H", "1a", 0.4633, 0.5483, 0.8282], ["H", "1a", 0.5271, 0.547, 1.0059], ["H", "1a", 0.5728, 0.0179, 0.5734], ["H", "1a", 0.6599, 0.1902, 0.5466], ["H", "1a", 0.7458, 0.6284, 0.925], ["H", "1a", 0.6753, 0.8546, 0.361], ["H", "1a", 0.6899, 0.9974, 0.1931], ["H", "1a", 0.7671, 0.3769, 0.7479], ["H", "1a", 0.7879, 0.7421, 0.6916], ["H", "1a", 0.8157, 0.3969, 0.0652], ["H", "1a", 0.8752, 0.3287, 0.3678], ["H", "1a", 0.8893, 0.0871, 0.0305], ["H", "1a", 0.9641, 0.2841, 0.9306], ["H", "1a", 0.9228, 0.9224, 0.8928], ["H", "1a", 1.0262, 0.4821, 0.9817], ["H", "1a", 0.9827, 0.701, 0.3746], ["H", "1a", 1.0317, 0.5447, 0.5928], ["P", "1a", 0.3894, 0.9926, 0.8469], ["O", "1a", 0.2052, 0.95, 0.7072], ["O", "1a", 0.4937, 0.8634, 0.8527], ["O", "1a", 0.5766, 0.1291, 0.8475], ["N", "1a", 0.2384, 0.0719, 0.9856]], "relaxed_in": "r²SCAN+rVV10", "starting_structure": "a measured one from the Crystallography Open Database"}, "ground_state": {"method": "r²SCAN+rVV10", "program": "dft", "energy_above_hull_meV_per_atom": 180, "magnetic_order": "none"}, "notes_on_the_results": {"notes": ["Electrons, whose edge lies at the zone-boundary point k = (0.5, −0.5, 0): 3.48 mₑ at 2° from a, 33.8 at 10° from [011] and 190 at 4° from [01−1], with a harmonic mean of 9.30. Their density-of-states mass, with all bands and valleys, is 7.41 mₑ. At the edge's own wavevector, the next band lies 0.52 eV higher. Among the states within 0.1 eV of the edge, that vertical distance falls to about 0.35 eV.", "Holes, whose edge lies at the zone-boundary point k = (0, 0.5, −0.5): 7.28 mₑ at 2° from [011], 12.4 at 2° from the normal to the bc plane and 120 along [01−1], with a harmonic mean of 13.3. Their density-of-states mass, with all bands and valleys, is 9.73 mₑ. At the edge's own wavevector, the next band lies 0.89 eV lower. Among the states within 0.1 eV of the edge, that vertical distance falls to about 0.73 eV."], "on_the_method": {"known_error": "We have no test on crystals of molecules or on bands as narrow as its electrons' and holes', whose masses depend strongly on the functional, and whose real carriers often hop as small polarons."}}, "run_times": {"this_property": ["r²SCAN+rVV10 single point with band energies, 5 runs (56 atoms, 24 k-points): from 13 s (bands at 1 k-point) to 70 s (bands at 320 k-points) on 16 vCPUs (AMD EPYC), summing to 3.7 min.", "BoltzTraP2, band interpolation and Boltzmann transport (56 atoms, 3 bands, 303 irreducible k-points): 2 s on 4 vCPUs (AMD EPYC).", "Together these used 60 vCPU-minutes."]}}